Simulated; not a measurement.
{"formula": "TiRuRhIr", "space_group": "Pmmm", "property": "relaxed structure and formation energy", "method": {"name": "r²SCAN", "program": "dft", "known_error": "On alloys and other crystals with few anions or none in our tests, it missed measured formation enthalpies by 0.05 eV per atom and volumes by 1.5% on average. Its competing phases and elements may have used any of our builds. Put on one zero, their energies agreed within 0.13 meV per atom in nine of ten, but about one magnetic run in fifty ended in another state."}, "notes": ["A learned potential took the relaxation's first steps, and DFT finished it. No distortion of lower symmetry was looked for, except any that an order of spins or orbitals brings, so the crystal may be unstable against one.", "The values with spin–orbit coupling rest on a further run, with no atom moved. All the others leave it out.", "The hull is built from a list of measured and predicted phases of these elements, in the same method. Most of those were relaxed by a learned potential and then loosely by DFT, which in a few left the potential's cell as it was.", "In our tests the cohesive energies of 22 transition metals missed by 0.4 eV per atom on average, and a compound carries its elements' errors in proportion.", "The states at the Fermi level are averaged over about 0.1 eV.", "Our list of phases has no other structure of this formula, so none was compared."], "structure": {"cell": {"a": 3.811, "b": 3.831, "c": 3.856}, "sites": [["Ti", "1a", 0, 0, 0], ["Ru", "1g", 0, 0.5, 0.5], ["Rh", "1f", 0.5, 0.5, 0], ["Ir", "1d", 0.5, 0, 0.5]], "relaxed_in": "r²SCAN", "before_relaxation": {"source": "a calculated one from the Alexandria database", "space_group": "Pmmm", "cell": {"a": 3.839, "b": 3.853, "c": 3.897}, "sites": [["Ti", "1a", 0, 0, 0], ["Ru", "1g", 0, 0.5, 0.5], ["Rh", "1f", 0.5, 0.5, 0], ["Ir", "1d", 0.5, 0, 0.5]]}}, "values": {"formation_energy_eV_per_atom": -0.561, "energy_above_hull_meV_per_atom": 65, "cohesive_energy_eV_per_atom": 6.45, "band_gap_eV": 0.0, "states_at_fermi_level_per_eV_per_atom": 1.04, "unenhanced_sommerfeld_coefficient_mJ_per_K2_per_mol_of_atoms": 2.46, "density_g_per_cm3": 13.1, "volume_Å3_per_atom": 14.07, "magnetic_order": "none", "formation_energy_with_spin_orbit_eV_per_atom": -0.563, "band_gap_with_spin_orbit_eV": 0.0, "states_at_fermi_level_with_spin_orbit_per_eV_per_atom": 1.03, "dimensions_of_bonding": 3, "is_polar": false, "nearest_neighbours_Å": {"Ru–Ir": 2.7, "Ti–Rh": 2.7}, "neighbours": {"Ti": "4 Rh at 2.70 Å, 4 Ir at 2.71 Å and 4 Ru at 2.72 Å [cuboctahedron]", "Ru": "4 Ir at 2.70 Å, 4 Rh at 2.71 Å and 4 Ti at 2.72 Å [cuboctahedron]", "Rh": "4 Ti at 2.70 Å, 4 Ru at 2.71 Å and 4 Ir at 2.72 Å [cuboctahedron]", "Ir": "4 Ru at 2.70 Å, 4 Ti at 2.71 Å and 4 Rh at 2.72 Å [cuboctahedron]"}, "shortest_distances_of_other_pairs_Å": {"Ti–Ti": 3.81, "Ru–Ru": 3.81, "Rh–Rh": 3.81, "Ir–Ir": 3.81}, "lowest_mixture_of_other_formulas": [{"formula": "TiRhIr2", "space_group": "P4/mmm", "share_of_atoms": 0.444, "formation_energy_eV_per_atom": -0.749, "structure_is_from": "OQMD"}, {"formula": "Ti2Rh5Ir", "space_group": "Pbam", "share_of_atoms": 0.222, "formation_energy_eV_per_atom": -0.692, "structure_is_from": "Alexandria"}, {"formula": "TiRu", "space_group": "Pm-3m", "share_of_atoms": 0.167, "formation_energy_eV_per_atom": -0.839, "structure_is_from": "the Materials Project"}, {"formula": "Ru", "share_of_atoms": 0.167}], "energy_above_that_mixture_meV_per_atom": 65}, "notes_on_the_results": {"notes": ["The formation energy is relative to ω-Ti (lower in r²SCAN than its usual form), hcp Ru, fcc Rh and fcc Ir.", "No lower state came from starting with parallel or opposed spins."]}, "run_times": {"relaxation_and_ground_state": ["The learned potential PET-MAD, first guess at the structure, which DFT may not use (4 atoms): 9 s on 4 vCPUs (AMD EPYC).", "r²SCAN single point, 20 runs: from 7 s (4 atoms, 588 k-points, light settings) to 21 s (8 atoms, 7×7×7 k-mesh, spin-polarised, light settings) on 4 vCPUs (AMD EPYC), summing to 4.0 min.", "r²SCAN relaxation (4 atoms, 640 k-points, 6 steps): 14 s on 4 vCPUs (AMD EPYC).", "r²SCAN relaxation (4 atoms, 3,718 k-points, 6 steps): 23 s on 16 vCPUs (AMD EPYC).", "r²SCAN single point with band energies (4 atoms, 700 k-points, bands at 559 k-points): 16 s on 4 vCPUs (AMD EPYC).", "r²SCAN single point with density of states (4 atoms, 2,662 k-points): 26 s on 4 vCPUs (AMD EPYC).", "r²SCAN+SOC single point with density of states (4 atoms, 2,662 k-points): 17 s on 16 vCPUs (AMD EPYC).", "Together these used 31 vCPU-minutes."]}}